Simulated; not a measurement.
{"formula": "Pd2P", "space_group": "Pnma", "property": "plasma frequency and Fermi velocity", "method": {"name": "r²SCAN", "program": "The DFT code and BoltzTraP2 26.3.1", "known_error": "In our tests on 28 metals, its plasma frequencies missed the measured ones by 13% in the median and were mostly too high, most of all in the magnets Fe and FeSn, at 1.7 and 2.6 times the measured."}, "notes": ["BoltzTraP2 interpolated the bands from 1344 irreducible k-points. The sums over the Fermi surface are at 300 K, without spin–orbit coupling. The plasma frequency is Drude's, unscreened. All electrons are taken to have one mean free path λ, which isn't calculated. Correlations that make electrons heavier are left out."], "structure": {"cell": {"a": 6.29, "b": 3.519, "c": 7.913}, "sites": [["Pd", "4c", 0.0112, 0.25, 0.1402], ["Pd", "4c", 0.13, 0.25, 0.5996], ["P", "4c", 0.25, 0.25, 0.8883]], "relaxed_in": "r²SCAN", "starting_structure": "a calculated one from the Alexandria database"}, "values": {"plasma_frequency_eV": 3.89, "rms_fermi_velocity_1e5_m_per_s": 4.33, "resistivity_times_mean_free_path_1e-16_ohm_m2": 15.4, "lowest_plasma_frequency_eV": 3.74, "highest_plasma_frequency_eV": 3.97, "resistivity_times_mean_free_path_along_best_axis_1e-16_ohm_m2": 14.9, "resistivity_times_mean_free_path_along_worst_axis_1e-16_ohm_m2": 16.2}, "ground_state": {"method": "r²SCAN", "program": "dft", "energy_above_hull_meV_per_atom": 66, "magnetic_order": "none"}, "notes_on_the_results": {"notes": ["The plasma frequency is 3.97 eV along a, 3.96 along c and 3.74 along b, with a root mean square of 3.89. On their own k-mesh, these sums have 0.45 states per eV and atom at the Fermi level.", "The resistivity times λ is 14.9 × 10⁻¹⁶ Ω m² along c, 15.1 along b and 16.2 along a, with a harmonic mean of 15.4."]}, "run_times": {"this_property": ["r²SCAN single point with band energies, 8 runs (12 atoms, 270 k-points): from 5 s (bands at 84 k-points) to 38 s (bands at 525 k-points) on 16 vCPUs, summing to 2.6 min.", "BoltzTraP2, band interpolation and Boltzmann transport, 4 runs (12 atoms, 5 bands): from 4 s (84 irreducible k-points) to 11 s (1,344 irreducible k-points) on 4 vCPUs (Intel Xeon), summing to 25 s.", "Together these used 44 vCPU-minutes."]}}